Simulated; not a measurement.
{"formula": "Ta14Pt", "space_group": "P4_2/mnm", "property": "relaxed structure and formation energy", "method": {"name": "r²SCAN", "program": "dft", "known_error": "On alloys and other crystals with few anions or none in our tests, it missed measured formation enthalpies by 0.05 eV per atom and volumes by 1.5% on average. Its competing phases and elements may have used any of our builds. Put on one zero, their energies agreed within 0.13 meV per atom in nine of ten, but about one magnetic run in fifty ended in another state."}, "notes": ["A learned potential took the relaxation's first steps, and DFT finished it. No distortion of lower symmetry was looked for, except any that an order of spins or orbitals brings, so the crystal may be unstable against one.", "The values with spin–orbit coupling rest on a further run, with no atom moved. All the others leave it out.", "The hull is built from a list of measured and predicted phases of these elements, in the same method. Most of those were relaxed by a learned potential and then loosely by DFT, which in a few left the potential's cell as it was.", "In our tests the cohesive energies of 22 transition metals missed by 0.4 eV per atom on average, and a compound carries its elements' errors in proportion.", "The states at the Fermi level are averaged over about 0.1 eV.", "A label such as Ta1 counts that element's sites, in the structure's order.", "The formation energy is relative to bcc Ta and fcc Pt.", "Our list of phases has no other structure of this formula, so none was compared."], "structure": {"cell": {"a": 10.135, "c": 5.299}, "sites": [["Ta", "4f", 0.398, 0.398, 0], ["Ta", "8i", 0.0661, 0.7418, 0], ["Ta", "8i", 0.1305, 0.4642, 0], ["Ta", "8j", 0.1838, 0.1838, 0.2528], ["Pt", "2a", 0, 0, 0]], "relaxed_in": "r²SCAN", "before_relaxation": {"source": "a calculated one from the Alexandria database", "space_group": "P4_2/mnm", "cell": {"a": 10.183, "c": 5.317}, "sites": [["Ta", "4f", 0.3979, 0.3979, 0], ["Ta", "8i", 0.0665, 0.7414, 0], ["Ta", "8i", 0.1306, 0.464, 0], ["Ta", "8j", 0.1834, 0.1834, 0.2526], ["Pt", "2a", 0, 0, 0]]}}, "values": {"formation_energy_eV_per_atom": -0.131, "energy_above_hull_meV_per_atom": 11, "cohesive_energy_eV_per_atom": 7.94, "band_gap_eV": 0.0, "states_at_fermi_level_per_eV_per_atom": 0.69, "unenhanced_sommerfeld_coefficient_mJ_per_K2_per_mol_of_atoms": 1.62, "density_g_per_cm3": 16.64, "volume_Å3_per_atom": 18.15, "magnetic_order": "none", "formation_energy_with_spin_orbit_eV_per_atom": -0.14, "band_gap_with_spin_orbit_eV": 0.0, "states_at_fermi_level_with_spin_orbit_per_eV_per_atom": 0.7, "dimensions_of_bonding": 3, "is_polar": false, "nearest_neighbours_Å": {"Ta–Ta": 2.62, "Ta–Pt": 2.7}, "neighbours": {"Ta1": "13 Ta at 2.79 to 3.35 Å and 2 Pt at 3.03 Å", "Ta2": "1 Pt at 2.70 Å and 11 Ta at 2.75 to 3.11 Å [icosahedron]", "Ta3": "14 Ta at 2.74 to 3.28 Å", "Ta4": "13 Ta at 2.62 to 3.35 Å and 1 Pt at 2.96 Å", "Pt": "12 Ta (4 at 2.70, 4 at 2.96 and 4 at 3.03 Å) [icosahedron]"}, "lowest_mixture_of_other_formulas": [{"formula": "Ta", "space_group": "P-42_1m", "share_of_atoms": 0.644, "formation_energy_eV_per_atom": -0.01, "lies_below_the_elements_reference": true, "structure_is_from": "the Materials Project"}, {"formula": "Ta13Pt3", "space_group": "Pmmm", "share_of_atoms": 0.356, "formation_energy_eV_per_atom": -0.381, "structure_is_from": "our own calculations"}], "energy_above_that_mixture_meV_per_atom": 11}, "notes_on_the_results": {"notes": ["No lower state came from starting with parallel spins."]}, "run_times": {"relaxation_and_ground_state": ["The learned potential PET-MAD, first guess at the structure, which DFT may not use (30 atoms): 9 s on 4 vCPUs (AMD EPYC).", "r²SCAN single point, 2 runs (30 atoms): 42 s (72 k-points, light settings) and 47 s (24 k-points, spin-polarised) on 4 vCPUs (Intel Xeon).", "r²SCAN single point, 3 runs (30 atoms): from 17 s (160 k-points) to 30 s (72 k-points, spin-polarised, light settings) on 16 vCPUs (Intel Xeon), summing to 73 s.", "r²SCAN relaxation (30 atoms, 72 k-points, 5 steps): 19 s on 16 vCPUs (Intel Xeon).", "r²SCAN single point with band energies (30 atoms, 80 k-points, bands at 72 k-points): 42 s on 16 vCPUs (Intel Xeon).", "r²SCAN single point with density of states (30 atoms, 32 k-points, 256-point k-mesh for the density of states): 37 s on 16 vCPUs (Intel Xeon).", "r²SCAN+SOC single point with density of states (30 atoms, 32 k-points, 256-point k-mesh for the density of states): 1.7 min on 16 vCPUs (Intel Xeon).", "Together these used 79 vCPU-minutes."]}}